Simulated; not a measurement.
{"formula": "CsAg2PuBr6", "space_group": "P-1", "property": "relaxed structure and formation energy", "method": {"name": "r²SCAN+U (U = 1 eV on Pu)", "program": "dft", "known_error": "On 18 oxides and halides of Np and Pu in our tests, each left out of the fit of its elements' energies, it missed measured formation enthalpies by 0.04 eV per atom on average, but, partly against estimated enthalpies, it put some halides 0.05 to 0.27 too low."}, "notes": ["DFT took every step of the relaxation. No distortion of lower symmetry was looked for, except any that an order of spins or orbitals brings, so the crystal may be unstable against one.", "The values with spin–orbit coupling rest on a further run, with no atom moved and the spins started along c. All the others leave it out.", "The hull is built from a list of measured and predicted phases of these elements, in the same method. Most of those were relaxed by a learned potential and then loosely by DFT, which in a few left the potential's cell as it was.", "The energies of the metals with a U, and of O₂, F₂ and Cl₂, each have a shift that is fitted to measured formation enthalpies.", "The density takes Pu's mass number as 244.", "A label such as Ag1 counts that element's sites, in the structure's order.", "The formation energy is relative to bcc Cs, fcc Ag, Pu's fitted energy and solid Br₂.", "Our list of phases has no other structure of this formula, so none was compared.", "The moments on plutonium are the spins alone, without the orbital moment, which opposes the spin and is usually as large or larger. The real moments on plutonium, and their order, may be quite different, or they may vanish. With five 5f electrons plutonium's real moment is about 1 μB at most, and with six it is zero, so a larger spin here doesn't mean a larger real moment.", "Plutonium has no stable isotope, so this crystal is radioactive.", "The formation energy isn't corrected for spin–orbit coupling.", "In our tests on NpO₂ and PuO₂, the gap in r²SCAN+U was 0.9 to 1.4 eV too narrow (against the measured gaps in McCleskey et al., J. Appl. Phys. 113, 013515, 2013).", "r²SCAN+U can choose the wrong magnetic order, or give one to a crystal that really has none."], "caution": "Some of these results are doubtful; see the notes after them.", "structure": {"cell": {"a": 8.845, "b": 9.46, "c": 10.415, "alpha": 88.62, "beta": 75.88, "gamma": 63.95}, "sites": [["Cs", "2i", 0.0008, 0.2495, 0.2509], ["Ag", "2i", 0.4772, 0.1449, 0.4283], ["Ag", "2i", 0.4771, 0.6449, 0.9284], ["Pu", "2i", 0.4996, 0.2501, 0.7501], ["Br", "2i", 0.2144, 0.3237, 0.6308], ["Br", "2i", 0.2148, 0.8236, 0.1314], ["Br", "2i", 0.2367, 0.4241, 0.9893], ["Br", "2i", 0.2368, 0.9246, 0.4888], ["Br", "2i", 0.4914, 0.5561, 0.6869], ["Br", "2i", 0.4928, 0.0557, 0.1866]], "relaxed_in": "r²SCAN+U (U = 1 eV on Pu)", "before_relaxation": {"source": "a calculated one from the Alexandria database", "space_group": "C2/c", "cell": {"a": 15.61, "b": 12.402, "c": 9.551, "beta": 114.93}, "sites": [["Cs", "4e", 0, 0.2007, 0.25], ["Ag", "8f", 0.2318, 0.3583, 0.9223], ["Pu", "4e", 0, 0.7535, 0.25], ["Br", "8f", 0.0914, 0.3982, 0.9965], ["Br", "8f", 0.0946, 0.0761, 0.9766], ["Br", "8f", 0.1545, 0.2444, 0.6579]]}}, "values": {"formation_energy_eV_per_atom": -1.389, "energy_above_hull_meV_per_atom": 30, "band_gap_eV": 1.84, "density_g_per_cm3": 4.71, "volume_Å3_per_atom": 37.79, "magnetic_order": "ferromagnetic", "kind_of_order_is_decided_in_this_method": false, "net_moment_μB_per_formula_unit": 5.0, "band_gap_with_spin_orbit_eV": 1.77, "dimensions_of_bonding": 3, "is_polar": false, "nearest_neighbours_Å": {"Ag–Br": 2.63, "Pu–Br": 2.89, "Cs–Br": 3.71}, "neighbours": {"Cs": "8 Br at 3.71 to 4.09 Å", "Ag1 and Ag2": "5 Br (3 at 2.63 to 2.67, 1 at 3.14 and 1 at 3.53 Å) and 1 Ag at 3.00 to 3.01 Å [1 more Br at 4.02 Å]", "Pu": "6 Br (4 at 2.89 and 2 at 2.93 Å) [PuBr₆ octahedron, angles 85 to 95°]", "Br1 and Br2": "1 Ag at 2.65 Å, 1 Pu at 2.89 Å and 1 Cs at 3.71 Å", "Br3 and Br4": "2 Ag (1 at 2.67 and 1 at 3.53 Å), 1 Pu at 2.89 Å and 2 Cs at 3.81 to 4.09 Å", "Br5 and Br6": "2 Ag (1 at 2.63 and 1 at 3.14 Å), 1 Pu at 2.93 Å and 1 Cs at 3.79 to 3.80 Å"}, "shortest_distances_of_other_pairs_Å": {"Ag–Pu": 3.59}, "lowest_mixture_of_other_formulas": [{"formula": "AgBr", "space_group": "Fm-3m", "share_of_atoms": 0.333, "formation_energy_eV_per_atom": -0.456, "structure_is_from": "the Materials Project"}, {"formula": "CsPu2Br7", "space_group": "Pnma", "share_of_atoms": 0.333, "formation_energy_eV_per_atom": -2.049, "structure_is_by_analogy": true}, {"formula": "Cs2AgPuBr6", "space_group": "Fm-3m", "share_of_atoms": 0.333, "formation_energy_eV_per_atom": -1.753, "structure_is_by_analogy": true}], "energy_above_that_mixture_meV_per_atom": 30}, "notes_on_the_results": {"notes": ["The crystal's relaxation began in space group C2/c with 20 atoms in the primitive cell, and didn't keep that symmetry.", "Through its 5 Br, each Ag shares edges with 2 Ag and 2 Pu, and a corner with 1 Pu. Through its 6 Br, Pu shares edges with 4 Ag, and corners with 2 Ag. That count leaves out Cs.", "The magnetic order is undecided, since no other order was obtained on this structure. The spins lie 7.1 Å or more apart and hardly couple, so they would be paramagnetic at all but the lowest temperatures.", "Occupations of the f shells' natural orbitals, out of 1 for each spin, with U = 1 eV on Pu: Pu, majority 1.00 × 2, 0.99 × 3, 0.09, 0.07 and minority 0.05, 0.04, 0.03, 0.02, 0.01 × 2, 0.00. These 5f orbitals are found without spin–orbit coupling, which would mix them, so the real states are combinations of them.", "The electrons with a U may settle in several states, and this is the lowest that a search found in this cell. The orbitals with a U have less symmetry than the starting structure, and the atoms were free to follow. An order of f orbitals can distort a crystal far more here than it really does.", "Whether the band gap is direct is left open, since the calculated cell is nearly 2 copies of a smaller one, whose bands it folds together."]}, "run_times": {"relaxation_and_ground_state": ["The learned potential PET-OMat, first guess at the structure, which DFT may not use (20 atoms): 14 s on 4 vCPUs (AMD EPYC).", "r²SCAN+U single point, 6 runs (20 atoms, spin-polarised): from 30 s (8 k-points, light settings) to 3.3 min (12 k-points) on 4 vCPUs, summing to 12 min.", "r²SCAN+U single point, 80 runs (spin-polarised): from 15 s (20 atoms, 18 k-points, light settings) to 9.5 min (40 atoms, 8 k-points, light settings) on 16 vCPUs, summing to 2.1 h.", "r²SCAN+U search for the lowest filling of the orbitals, 6 runs (20 atoms, spin-polarised, light settings): from 99 s to 8.6 min (both of those: 4 k-points) on 4 vCPUs, summing to 27 min.", "r²SCAN+U search for the lowest filling of the orbitals (40 atoms, 4 k-points, spin-polarised, light settings): 5.8 min on 16 vCPUs (AMD EPYC).", "r²SCAN+U relaxation, 28 runs (spin-polarised): from 85 s (20 atoms, 60 k-points, 2 steps) to 23 min (20 atoms, 12 k-points, 30 steps) on 16 vCPUs, summing to 3.1 h.", "r²SCAN+U relaxation, 14 runs (spin-polarised): from 5.6 min (20 atoms, 60 k-points, 2 steps) to 44 min (40 atoms, 8 k-points, 15 steps) on 32 vCPUs, summing to 5.3 h.", "r²SCAN+U relaxation, stopped by an error (20 atoms, 12 k-points, spin-polarised, 30 steps): 7.7 min on 16 vCPUs (AMD EPYC).", "r²SCAN+U relaxation, with its SCF unconverged, 20 runs (spin-polarised): from 87 s (20 atoms, 18 k-points) to 1.8 h (40 atoms, 8 k-points, 29 steps) on 16 vCPUs, summing to 5.1 h.", "r²SCAN+U relaxation, unconverged, 2 runs (40 atoms, 8 k-points, spin-polarised, 30 steps): 1.9 to 2.5 h each on 32 vCPUs (Intel Xeon).", "r²SCAN+U relaxation, unconverged, 2 runs (20 atoms, 12 k-points, spin-polarised, 30 steps): 33 to 48 min each on 16 vCPUs (AMD EPYC).", "r²SCAN+U single point with band energies, 3 runs (20 atoms, spin-polarised): from 36 s (12 k-points, bands at 18 k-points) to 1.8 min (60 k-points, bands at 65 k-points) on 16 vCPUs (AMD EPYC), summing to 3.8 min.", "r²SCAN+U+SOC single point with band energies (20 atoms, 12 k-points, bands at 18 k-points): 5.2 min on 16 vCPUs (AMD EPYC).", "Together these used 506 vCPU-hours."]}}